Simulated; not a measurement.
{"formula": "YZrRh2", "space_group": "P4/mmm", "property": "relaxed structure and formation energy", "method": {"name": "r²SCAN", "program": "dft", "known_error": "On alloys and other crystals with few anions or none in our tests, it missed measured formation enthalpies by 0.05 eV per atom and volumes by 1.5% on average. Its competing phases and elements may have used any of our builds. Put on one zero, their energies agreed within 0.13 meV per atom in nine of ten, but about one magnetic run in fifty ended in another state."}, "notes": ["A learned potential took the relaxation's first steps, and DFT finished it. No distortion of lower symmetry was looked for, except any that an order of spins or orbitals brings, so the crystal may be unstable against one.", "The hull is built from a list of measured and predicted phases of these elements, in the same method. Most of those were relaxed by a learned potential and then loosely by DFT, which in a few left the potential's cell as it was.", "In our tests the cohesive energies of 22 transition metals missed by 0.4 eV per atom on average, and a compound carries its elements' errors in proportion.", "The states at the Fermi level are averaged over about 0.1 eV.", "The formation energy is relative to hcp Y (ferromagnetic in r²SCAN, unlike the real metal; the moments lower that metal by about 40 meV per Y atom), ω-Zr (lower in r²SCAN than its usual form) and fcc Rh."], "structure": {"cell": {"a": 4.789, "c": 3.265}, "sites": [["Y", "1a", 0, 0, 0], ["Zr", "1c", 0.5, 0.5, 0], ["Rh", "2e", 0, 0.5, 0.5]], "relaxed_in": "r²SCAN", "before_relaxation": {"source": "a calculated one from the Alexandria database", "space_group": "P4/mmm", "cell": {"a": 4.752, "c": 3.379}, "sites": [["Y", "1a", 0, 0, 0], ["Zr", "1c", 0.5, 0.5, 0], ["Rh", "2e", 0, 0.5, 0.5]]}}, "values": {"formation_energy_eV_per_atom": -0.806, "energy_above_hull_meV_per_atom": 67, "cohesive_energy_eV_per_atom": 5.98, "band_gap_eV": 0.0, "states_at_fermi_level_per_eV_per_atom": 0.72, "unenhanced_sommerfeld_coefficient_mJ_per_K2_per_mol_of_atoms": 1.7, "density_g_per_cm3": 8.56, "volume_Å3_per_atom": 18.72, "magnetic_order": "none", "dimensions_of_bonding": 3, "is_polar": false, "nearest_neighbours_Å": {"Y–Rh": 2.9, "Zr–Rh": 2.9}, "neighbours": {"Y": "8 Rh at 2.90 Å, 2 Y at 3.26 Å and 4 Zr at 3.39 Å", "Zr": "8 Rh at 2.90 Å, 2 Zr at 3.26 Å and 4 Y at 3.39 Å", "Rh": "4 Y at 2.90 Å, 4 Zr at 2.90 Å and 6 Rh (2 at 3.26 and 4 at 3.39 Å)"}, "lowest_mixture_of_other_formulas": [{"formula": "ZrRh", "space_group": "Pnma", "share_of_atoms": 0.5, "formation_energy_eV_per_atom": -0.871, "structure_is_from": "the Materials Project"}, {"formula": "YRh", "space_group": "Pm-3m", "share_of_atoms": 0.5, "formation_energy_eV_per_atom": -0.874, "structure_is_from": "the Materials Project"}], "energy_above_that_mixture_meV_per_atom": 67}, "notes_on_the_results": {"notes": ["Another structure of this formula, one from Alexandria in space group P4/mmm too but with its atoms arranged differently, lies 50 meV per atom below the crystal. That structure has a formation energy of −0.856 eV per atom and 18.9 Å³ per atom, and is listed with 4 atoms in its primitive cell. On its own mesh of k-points, that structure's gap is zero in r²SCAN.", "No lower state came from starting with parallel or opposed spins."]}, "run_times": {"relaxation_and_ground_state": ["The learned potential PET-MAD, first guess at the structure, which DFT may not use (4 atoms): 13 s on 4 vCPUs (AMD EPYC).", "r²SCAN single point, 10 runs: from 6 s (4 atoms, 432 k-points, light settings) to 26 s (8 atoms, 216 k-points, spin-polarised, light settings) on 4 vCPUs (Intel Xeon), summing to 2.5 min.", "r²SCAN relaxation (4 atoms, 504 k-points, 6 steps): 14 s on 4 vCPUs (Intel Xeon).", "r²SCAN relaxation (4 atoms, 2,816 k-points, 6 steps): 10 s on 16 vCPUs (AMD EPYC).", "r²SCAN single point with band energies (4 atoms, 588 k-points, bands at 284 k-points): 14 s on 4 vCPUs (Intel Xeon).", "Together these used 15 vCPU-minutes."]}}